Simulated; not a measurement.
{"step": "RhH(PF3)4* → RhH(PF3)3* + PF3*", "face": "MnP-type RhSi(011)", "about": "Part of a network of reactions for the thermal atomic layer deposition of RhSi on itself. The slab was cut from the crystal at rev-vdW-DF2's lattice (a = 5.570, b = 3.107, c = 6.393 Å), and is 7.0 Å thick, with its lowest 50% of atoms held and Si outermost. In rev-vdW-DF2 it had the lowest surface energy of 38 endings of 9 low-index faces that aren't polar, each in its smallest cell, at chemical potentials midway between those of the film's equilibria with its two neighbouring solids. In rev-vdW-DF2's tests of this slab with Cl, CO and an adatom, a finer k-mesh than the energies' moved an energy of adsorption by up to 0.02 eV (1.2%), and more held layers by 0.05 eV (3.8%), where the percentages are of those energies' mean size. The film is taken to be this form of the crystal, though it may grow in another, or be amorphous.", "method": "Plane-wave PAW DFT in our DFT code. rev-vdW-DF2 made the structures and vibrations, from starts that learned potentials proposed, and r²SCAN+rVV10, optB88-vdW and RPBE are single points on those structures. optB88-vdW is close kin to rev-vdW-DF2, so their agreement shows little, and RPBE has no dispersion, so it binds large fragments too weakly. A star marks what is adsorbed. Each fragment is alone in its cell on a clean face, where a film that grows is crowded and rough. Energies are electronic, with no zero-point energy unless they say so. The slab is Rh48Si48, with its lowest 48 atoms held, in a cell of 1.58 nm² by 27.5 Å, with a dipole correction. Its k-mesh is 2×2 shifted for structures and 2×2 shifted for energies, which are extrapolated from a Gaussian smearing of 0.2 eV. Each energy had a search for lower electronic states. rev-vdW-DF2's also tested for a magnet, and the other methods have spin only where it found one. Wavenumbers are with the slab held still, so by the reduced mass the stretch of a bond to one of its atoms is too low, by up to about half where that atom is much the lighter. Reactants and products are each at their lowest found, and apart, from runs that aren't among those timed here. For a metal complex that any cycle doses, a whole silane, H2, O2, O3 and N2O, that is only among the forms in which it lands from the gas. Free molecules and solids were relaxed in rev-vdW-DF2 too, in cells and meshes of their own, and each method has one cutoff for them and the slab. Atoms count as bonded within 1.22 times the sum of their covalent radii plus 0.1 Å, and hollows of different stacking aren't told apart.", "search": "The learned potential PET-MAD began 18 scans and 40 guesses with the bonds half made, and refined the lowest, which it also tried at 24 other places. Another learned potential climbed from 32 copies of the lowest tops. DFT tried 4 of the lowest paths, and a lower one may exist. Moves between sites and conformers are taken to be faster than the step. One calculator jumped between all these structures, which is the likely cause of any warning on its trajectory's energy.", "known_errors": ["Against 15 barriers of small molecules on Ru, Rh, Ir and NiAl, derived from measurements (three are those of functionals that match molecular beams, one of them RPBE), the mean absolute error was 0.41 eV (46% of the mean size) in rev-vdW-DF2, 0.50 (55%) in r²SCAN+rVV10, 0.35 (39%) in optB88-vdW and 0.16 (18%) in RPBE. On average rev-vdW-DF2 put the 7 from the gas 0.56 eV (77%) too low, the 5 splittings on the surface 0.29 eV (31%) too low and the 3 recombinations 0.28 eV (22%) too high. In rev-vdW-DF2, 29 differences between them of over 0.2 eV (0.87 on average) were 58% off, and 86% had the right sign. So rev-vdW-DF2 missed our pass mark (0.2 eV and 25%, with differences under 50% off and 85% right in sign). RPBE met it. Trends between faces are barely tested. No measured case had a halogen, a precursor or a large ligand, or was on Mo or a silicide.", "In all 26 whole reactions that were checked against tabulated enthalpies (of metal halides, carbonyls and RuO₄), all four methods put the way from the gaseous precursor to the film too far uphill, by a mean 1.6 to 1.9 eV a molecule (47% to 57% of the mean size). Their spread doesn't show this error, and how it's shared among the steps is unknown.", "A random 162 steps were searched again on PET-MAD alone, about three times as hard and from another seed. In rev-vdW-DF2 its top was over 0.1 eV lower (about 14% of a typical barrier) in 24, and that much higher in 11. Only 10 of the lower ones were converged saddles that lead to the products, and those were at most 0.5 eV lower.", "As a test of the program alone, VASP made r²SCAN+rVV10 single points on the same structures for 1099 steps of smaller fragments without spin. Its barriers differed from our DFT code's by a mean 0.004 eV (0.6% of their mean size), and by at most 0.03."], "outcome": "The top is a saddle that was converged on DFT's forces, with a negative curvature along its mode. DFT relaxations from its two sides gave the structures before and after it. Those could stop at 0.05 eV/Å, so either may be a shelf and no true minimum.", "top_above_the_reactants_eV": {"rev-vdW-DF2": 0.5, "r²SCAN+rVV10": 0.43, "optB88-vdW": 0.48, "RPBE": 1.01, "range": "0.58 eV, 96% of their mean size (0.07 eV without RPBE)"}, "top_above_the_free_molecule_eV": {"rev-vdW-DF2": -0.13, "r²SCAN+rVV10": -0.36, "optB88-vdW": -0.38, "RPBE": 1.38, "range": "1.76 eV, 313% of their mean size (0.25 eV without RPBE)", "signs": "differ, but only by RPBE's"}, "reaction_energy_eV": {"rev-vdW-DF2": -2.32, "r²SCAN+rVV10": -2.6, "optB88-vdW": -2.16, "RPBE": -1.55, "range": "1.05 eV, 49% of their mean size (0.44 eV without RPBE)", "signs": "agree"}, "rates": {"about": "By transition-state theory, at kT/h over the highest in free energy of the top and the two sides, with no tunnelling, diffusion or count of equivalent paths. Where two fragments meet, a constant is per site, and is to be multiplied by both coverages. The adsorbate's atoms vibrate harmonically on a rigid slab, with imaginary modes and those under 50 cm⁻¹ raised to that, which understates the entropy of what is loosely bound.", "°C": [200, 300, 400], "forward": {"rev-vdW-DF2_zero_point_change_to_the_top_eV": 0.02, "rev-vdW-DF2_prefactor_over_the_top_at_300_°C_per_s": "1.8e+12", "log10_rate_constant_per_s": {"rev-vdW-DF2": [6.7, 7.7, 8.4], "r²SCAN+rVV10": [7.4, 8.3, 8.9], "optB88-vdW": [6.9, 7.9, 8.5], "RPBE": [1.3, 3.2, 4.6], "range": [6.1, 5.1, 4.3], "range_without_RPBE": [0.7, 0.6, 0.5]}}, "backward": {"rev-vdW-DF2_zero_point_change_to_the_top_eV": 0.02, "rev-vdW-DF2_prefactor_over_the_top_at_300_°C_per_s": "7.1e+12", "log10_rate_constant_per_s": {"rev-vdW-DF2": [-17.5, -12.2, -8.5], "r²SCAN+rVV10": [-19.7, -14.0, -10.0], "optB88-vdW": [-15.5, -10.5, -7.0], "RPBE": [-14.7, -9.9, -6.5], "range": [5.0, 4.1, 3.5], "range_without_RPBE": [4.2, 3.5, 3.0]}}, "from_the_gas": {"about": "Of an ideal gas that is trapped at every collision, and then either leaves or takes this step, on 15 sites a nm².", "collisions_per_site_and_s_at_10_Pa": [3800.0, 3400.0, 3200.0], "log10_chance_per_collision": {"rev-vdW-DF2": [-4.6, -4.6, -4.6], "r²SCAN+rVV10": [-2.1, -2.6, -2.9], "optB88-vdW": [-1.9, -2.4, -2.7], "RPBE": [-20.6, -17.8, -15.9], "range": [18.7, 15.4, 13.2], "range_without_RPBE": [2.7, 2.2, 1.9]}}}, "in_rev-vdW-DF2": {"apart": {"RhH(PF3)4*": "no bond to the slab", "RhH(PF3)3*": "Rh to 2 Rh and 2 Si; H to 1 Rh", "PF3*": "P to 1 Rh"}, "along_the_path": {"before": {"eV_against_the_top_on_the_structures_mesh": -0.35, "parting_Rh1–P15_Å": 2.24, "bonded": "no bond to the slab"}, "top": {"eV_against_the_top_on_the_structures_mesh": 0.0, "parting_Rh1–P15_Å": 2.61, "bonded": "Rh to 1 Si"}, "after": {"eV_against_the_top_on_the_structures_mesh": -2.05, "parting_Rh1–P15_Å": 5.17, "bonded": "Rh to 2 Rh and 2 Si; P to 1 Si; H to 1 Rh"}}, "at_the_top": {"bonds_to_the_slab_Å": {"Rh1–Si(s)": [2.67]}, "own_bonds_Å": {"Rh1–P3": 2.28, "F2–P3": 1.56, "P3–F4": 1.56, "P3–F5": 1.58, "Rh1–P7": 2.25, "F6–P7": 1.56, "P7–F8": 1.58, "P7–F9": 1.56, "Rh1–P11": 2.29, "F10–P11": 1.58, "P11–F12": 1.57, "P11–F13": 1.57, "Rh1–P15": 2.61, "F14–P15": 1.58, "P15–F16": 1.59, "P15–F17": 1.58, "Rh1–H18": 1.61}, "bader_charge_e": 0.03, "bader_charges_e": {"Rh1": -0.11, "F2": -0.81, "P3": 2.48, "F4": -0.81, "F5": -0.79, "F6": -0.8, "P7": 2.48, "F8": -0.79, "F9": -0.81, "F10": -0.79, "P11": 2.43, "F12": -0.8, "F13": -0.8, "F14": -0.79, "P15": 2.39, "F16": -0.78, "F17": -0.79}, "work_function_eV": {"clean": 4.84, "with_it": 4.33}, "largest_move_of_a_slab_atom_Å": 0.24, "wavenumbers_cm-1": "88i 15 18 22 28 30 37 47 54 56 57 64 70 72 90 107 115 124 160 174 175 185 189 194 210 245 254 312 326 330 336 339 349 368 375 449 467 471 492 591 711 778 794 802 813 824 832 840 845 855 862 882 887 1936", "structure_Å": "Rh1 0.00 0.00 2.91; F2 -2.76 1.81 2.40; P3 -2.23 0.44 2.92; F4 -3.31 -0.54 2.35; F5 -2.81 0.52 4.39; F6 3.13 1.17 2.52; P7 2.25 -0.06 2.91; F8 2.84 -0.30 4.36; F9 3.01 -1.22 2.20; F10 0.06 -2.63 4.88; P11 -0.20 -2.23 3.38; F12 0.73 -3.28 2.70; F13 -1.59 -2.94 3.19; F14 -0.87 2.42 5.15; P15 0.12 1.19 5.23; F16 0.02 0.92 6.79; F17 1.47 2.02 5.24; H18 0.13 1.54 2.45; Si(s) 0.05 -0.10 0.24"}}, "notes": ["RhH(PF3)4* is taken as it lands from the gas, with no full bond from its Rh to the slab. A form with one may be much lower, and may be the one in which it lands on another face.", "In RPBE the reactant lies above the free molecule at this structure, so that method's rates here mean little."], "run_times": ["a search for a fragment's poses with the learned potential PET-MAD (114 atoms): 1,411 s on 16 vCPUs (AMD EPYC).", "a search for a step's saddles with the learned potential PET-MAD (114 atoms): 1,653 s on 16 vCPUs (AMD EPYC).", "rev-vdW-DF2 search for a saddle and its ends in our DFT code, with the learned potential PET-MAD choosing the steps, 2 runs (114 atoms): 1,281 to 2,751 s each on 16 vCPUs (AMD EPYC).", "rev-vdW-DF2 relaxation of a slab in our DFT code (96 atoms): 34 s on 16 vCPUs (AMD EPYC).", "rev-vdW-DF2 single point on a slab in our DFT code, with a search for lower electronic states, 3 runs (96 to 114 atoms): 38 to 483 s each on 16 vCPUs (AMD EPYC).", "r²SCAN+rVV10 single point on a slab in our DFT code, with a search for lower electronic states, 2 runs (96 to 114 atoms): 191 to 684 s each on 16 vCPUs (AMD EPYC, Intel Xeon).", "optB88-vdW single point on a slab in our DFT code, with a search for lower electronic states, 2 runs (96 to 114 atoms): 39 to 48 s each on 16 vCPUs (AMD EPYC).", "RPBE single point on a slab in our DFT code, with a search for lower electronic states, 2 runs (96 to 114 atoms): 37 to 72 s each on 16 vCPUs (AMD EPYC, Intel Xeon).", "searches for saddles and their ends with a learned potential, and not DFT (114 atoms): 55 s on one shared H100.", "rev-vdW-DF2 force constants of an adsorbate by finite differences in our DFT code, 3 runs (114 atoms): 734 to 2,386 s each on 16 vCPUs (AMD EPYC, Intel Xeon)."]}